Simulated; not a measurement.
{"formula": "SrPb3F8", "space_group": "I4/mmm", "property": "spin–orbit splittings at the band edges", "method": {"name": "r²SCAN with spin–orbit coupling", "program": "dft", "known_error": "In our tests on 11 semiconductors with no atom heavier than tellurium, r²SCAN's split-off energies were typically 5% under the measured ones (in Carrier and Wei, arXiv:cond-mat/0403409), while its gaps are usually too narrow, and its spin splittings have had only one test against measurement (Sakano et al., arXiv:1205.3005)."}, "notes": ["The bands, and so the gap, were made self-consistent with spin–orbit coupling, with no atom moved.", "The crystal has an inversion, which with time reversal keeps every level twofold, so no band's spins are split.", "Coordinates of k are in the reciprocal axes of the conventional cell.", "The remaining notes are on the crystal's structure and ground state.", "Without spin–orbit coupling, the gap in r²SCAN of a halide of Tl or Pb is typically about 10% too narrow.", "With spin–orbit coupling a gap in r²SCAN is usually too narrow, so it needn't be nearer the real one than the gap without."], "values": {"r²SCAN_gap_without_the_coupling_eV": 5.11, "r²SCAN_gap_with_the_coupling_eV": 4.7, "valence_top_at": "Γ", "conduction_bottom_at": "near k = (0.23, 0, 0.98)", "valence_spin_splitting_meV": 0, "valence_spin_splitting_coefficient_α_eV_Å": 0, "conduction_spin_splitting_meV": 0, "conduction_spin_splitting_coefficient_α_eV_Å": 0}, "structure": {"cell": {"a": 5.889, "c": 11.777}, "sites": [["Sr", "2a", 0, 0, 0], ["Pb", "2b", 0, 0, 0.5], ["Pb", "4d", 0, 0.5, 0.25], ["F", "16m", 0.247, 0.247, 0.1235]], "relaxed_in": "r²SCAN", "starting_structure": "a calculated one from the Alexandria database"}, "ground_state": {"method": "r²SCAN", "program": "dft", "energy_above_hull_meV_per_atom": 0, "magnetic_order": "none"}, "notes_on_the_results": {"notes": ["Without the coupling, neither edge is a threefold level that lies clear of the other bands, so no split-off energy is given."]}, "run_times": {"this_property": ["r²SCAN+SOC single point with band energies (12 atoms, 75 k-points, with a search for the band edges over many further k-points): 9 s on 16 vCPUs (AMD EPYC)."]}}